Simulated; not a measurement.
{"formula": "BaCoAm2S5", "space_group": "I4/mcm", "property": "Bader charges", "method": {"name": "r²SCAN, with Bader's analysis of the density", "program": "our DFT code", "known_error": "In our tests on over 100 crystals, our DFT code's and VASP's mean charges of an element differed by 0.01 e in the median, and by about 0.3 e at most, in perchlorates, where our DFT code's match a calculation with all the electrons."}, "notes": ["A Bader charge is not an oxidation state: in a salt it's usually smaller, and in an alloy it also counts how the atoms share the space.", "Our own script averages the atoms' charges, and gives any maximum of the density on a bond between two like atoms of a non-metal or metalloid to those atoms.", "Electrons between the atoms, as in an electride, count as an atom's unless the density has a maximum there.", "The values leave out spin–orbit coupling.", "The remaining notes are on the crystal's structure and ground state.", "Nearly all the compounds of Am from which the hull is built are copies of like elements' compounds, so a missing competing phase is likelier than usual.", "A partly filled 5f shell has several states in r²SCAN, and a calculation can end in one that is up to 0.1 eV per atom above the lowest, with another gap and another ranking of the magnetic orders. In our tests against measurement, r²SCAN bound trivalent americium too weakly, by about 0.8 eV for each Am atom, and tetravalent by 0.4. So it can make americium divalent where it really isn't.", "The ground state's moments on americium are the spins alone, without the orbital moments that spin–orbit coupling brings. In trivalent americium, the usual kind, the orbital moment cancels the spin, so americium may really have no moment.", "r²SCAN puts the filled 5f levels of americium too high and the empty ones too low, which can close a gap, and then makes its magnetic order unreliable.", "Without a U, r²SCAN can turn an insulating sulfide or selenide with moments into a metal, as r²SCAN did GaV₄S₈ in our tests, though most such metals had no gap in HSE06 either.", "r²SCAN can give a metal moments that are too large, or that the real one lacks, and can choose the wrong order."], "structure": {"cell": {"a": 7.774, "c": 13.421}, "sites": [["Ba", "4a", 0, 0, 0.25], ["Co", "4b", 0, 0.5, 0.25], ["Am", "8h", 0.1621, 0.6621, 0], ["S", "4c", 0, 0, 0], ["S", "16l", 0.1476, 0.6476, 0.3642]], "relaxed_in": "r²SCAN", "starting_structure": "a guess, made by putting other elements into another crystal's structure, with its cell estimated from like compounds, by learned potentials and a fit to DFT's volumes"}, "values": {"mean_charges_e": {"Ba": 1.52, "Co": 0.87, "Am": 1.71, "S": -1.16}, "mean_basin_volumes_Å3": {"Ba": 25.4, "Co": 12.2, "Am": 19.4, "S": 25.3}}, "ground_state": {"method": "r²SCAN", "program": "our DFT code", "energy_above_hull_meV_per_atom": 25, "magnetic_order": "ferrimagnetic"}, "run_times": {"this_property": ["Our DFT code, r²SCAN single point with Bader charges (18 atoms, 245 k-points, spin-polarised): 75 s on 16 vCPUs (Intel Xeon)."]}}